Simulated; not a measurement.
{"formula": "WMo2Te2Se4", "space_group": "P3m1", "property": "band gap under pressure", "method": {"name": "r²SCAN+rVV10, from cells of slightly less and more volume with the shape and atoms relaxed, at 0 K", "program": "dft", "known_error": "In our tests of r²SCAN on nine mostly stiff crystals without moments, the gap's dE/d ln V was on average 1.0 eV from the measured one and its dE/dP 7 meV per GPa, though a soft crystal's error per GPa can be many times that."}, "notes": ["Its molecules, chains or layers are only weakly bound to one another, so the modulus, and any slope per GPa, is rough.", "The slopes leave out spin–orbit coupling, which can change them.", "The remaining notes are on the crystal's structure and ground state.", "Without spin–orbit coupling, a narrow gap in r²SCAN+rVV10 of a compound of Sb, Te, Hg or Tl can be too wide as well as too narrow."], "caution": "Some of these results are doubtful; see the notes after them.", "structure": {"cell": {"a": 3.375, "c": 20.897}, "sites": [["W", "1a", 0, 0, 0], ["Mo", "1b", "1/3", "2/3", 0.3109], ["Mo", "1b", "1/3", "2/3", 0.6703], ["Te", "1a", 0, 0, 0.5813], ["Te", "1a", 0, 0, 0.7593], ["Se", "1a", 0, 0, 0.2327], ["Se", "1a", 0, 0, 0.3891], ["Se", "1b", "1/3", "2/3", 0.0784], ["Se", "1b", "1/3", "2/3", 0.9215]], "relaxed_in": "r²SCAN+rVV10", "starting_structure": "a calculated one from the Alexandria database"}, "values": {"gap_slope_with_pressure_meV_per_GPa": 20.8, "gap_slope_with_log_volume_eV": -0.7, "least_direct_gap_slope_with_log_volume_eV": -1.93, "hydrostatic_bulk_modulus_GPa": 33.5}, "ground_state": {"method": "r²SCAN+rVV10", "program": "dft", "energy_above_hull_meV_per_atom": 39, "band_gap_eV": 0.6, "band_gap_with_spin_orbit_eV": 0.55, "magnetic_order": "none"}, "notes_on_the_results": {"notes": ["With 2% less and more volume (steps of 0.02 in ln V), and the shape and atoms relaxed, the pressure changes by +0.76 and −0.58 GPa, which is a bulk modulus of 33.5 GPa. Each 1% of volume changes a by 0.13% and c by 0.73%.", "The r²SCAN+rVV10 gap changes by +15 meV when squeezed and by −13 meV when stretched, so dE/d ln V is −0.70 eV and dE/dP is 20.8 meV per GPa.", "The least direct gap changes by +39 meV when squeezed and by −39 meV when stretched, so its dE/d ln V is −1.93 eV and its dE/dP is 57.7 meV per GPa.", "Its elastic constants didn't settle whether the structure is mechanically stable, and these results are for it with its symmetry kept.", "A slope of under 1 eV in the volume is within the method's error, so even its sign is unsure."]}, "run_times": {"this_property": ["r²SCAN+rVV10 relaxation in a fixed cell, 7 runs (9 atoms, 242 k-points): from 9 s (4 steps) to 15 s (5 steps) on 16 vCPUs, summing to 78 s.", "r²SCAN+rVV10 single point with band energies, 3 runs (9 atoms, 144 k-points, bands at 30 k-points): 12 to 13 s each on 4 vCPUs (AMD EPYC), summing to 38 s.", "Together these used 23 vCPU-minutes."]}}